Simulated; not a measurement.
{"fragment": "SiH3", "formula": "SiH3", "covered_by": "Me-amd*, 5 in the cell, or 3.1 a nm²", "abbreviations": {"Me-amd": "N,N'-dimethylacetamidinate, C4H9N2"}, "face": "Ru(0001)", "about": "Part of a network of reactions for the thermal atomic layer deposition of Ru on itself. The slab was cut from the crystal at rev-vdW-DF2's lattice (a = 2.711, c = 4.276 Å), and is 6.4 Å thick, with its lowest 50% of atoms held. In rev-vdW-DF2's tests of this slab with Cl, CO and an adatom, a finer k-mesh than the energies' moved an energy of adsorption by up to 0.01 eV (0.5%), a wider cell (where the site was the same) by 0.01 eV (0.6%), and more held layers by 0.07 eV (3.3%), where the percentages are of those energies' mean size.", "method": "Plane-wave PAW DFT in our DFT code. rev-vdW-DF2 made the structures and vibrations, from starts that learned potentials proposed, and r²SCAN+rVV10, optB88-vdW and RPBE are single points on those structures. optB88-vdW is close kin to rev-vdW-DF2, so their agreement shows little. RPBE has no dispersion, so it binds large fragments too weakly, to the slab and to each other. A star marks what is adsorbed. Energies are electronic, with no zero-point energy unless they say so. PET-MAD ran with D3 dispersion. The slab is Ru100, with its lowest 50 atoms held, in a cell of 1.59 nm² by 25 Å, with a dipole correction. Its k-mesh is 2×2 shifted for structures and 3×3 shifted for energies, which are extrapolated from a Gaussian smearing of 0.2 eV. Each energy had a search for lower electronic states. rev-vdW-DF2's also tested for a magnet, and the other methods have spin only where it found one. In a bond or a structure the slab's atoms are marked (s) and the layer's (l), and z is from the slab's highest atom under the layer alone. Atoms count as bonded within 1.22 times the sum of their covalent radii plus 0.1 Å, and hollows of different stacking aren't told apart. Wavenumbers are with the slab held still, so by the reduced mass the stretch of a bond to one of its atoms is too low, by up to about half where that atom is much the lighter. The layer is held still too, so the stretch of a heavy atom's bond to one of its light atoms can be several times too low. The layer's copies are spectators, and whatever the equation names is added to them. Every structure has that same count, which stay whole on the slab but are arranged anew, and its energy is taken against the layer alone, as its own search arranged it, which needn't be the lowest way. What is added can squeeze the spectators into the rest of a small cell, which can cost more than on a wide face at this coverage. Only a metal atom that is added, bare or in a complex, may bond to spectators, and not if one of its ligands is their like. Any other bond to one counts as another species, and so as another step. Whether such a layer would form, or last at a process's temperature, isn't tested here.", "the_layer_alone_in_rev-vdW-DF2": {"copies_by_their_bonds": {"N to 1 Ru (×2)": 3, "N to 1 Ru; N to 2 Ru": 2}}, "known_errors": ["Against 9 binding energies of H, O and small molecules on Ru, Rh and Ir, derived from measurements, the mean absolute error was 0.33 eV (29% of the mean size) in rev-vdW-DF2, 0.49 (43%) in r²SCAN+rVV10, 0.33 (29%) in optB88-vdW and 0.29 (25%) in RPBE. In rev-vdW-DF2, all of them were too strong. RPBE's error is mostly that of NH₃ and two alkanes, which it binds too weakly or not at all. In rev-vdW-DF2, 7 differences between them of over 0.2 eV (0.61 on average) were 25% off, and 100% had the right sign. So rev-vdW-DF2 missed our pass mark (0.2 eV and 25%, with differences under 50% off and 85% right in sign). Trends between faces are barely tested. No measured case had a halogen, a precursor or a large ligand, or was on Mo or a compound.", "That check is of clean faces. Among spectators only two values were checked, water's binding among O on Ru and CO's barrier to burning among O on Rh (with 0.44 of a layer, against the measured 0.5), and the mean absolute error was 0.18 eV (20% of the mean size) in rev-vdW-DF2, 0.33 (37%) in r²SCAN+rVV10, 0.18 (21%) in optB88-vdW and 0.27 (30%) in RPBE. These are too few for a pass.", "A lower arrangement may exist. A fragment that is no step's reactant has seldom had such a start.", "Of 161 random states and tops on covered faces, a search twice as long from another seed found one lower by over 0.1 eV for 29 (18%), by 1.12 eV at most, and only a higher one for 25. It found one for 1 of the 2 that had none.", "In 14 random cases with no spin in the narrower cells, VASP's r²SCAN+rVV10 gave the saddles' heights over their two ends within 0.008 eV of this program's on average (1.0% of their mean size), and 0.04 eV at worst."], "search": "The learned potential PET-MAD relaxed 73 starts, and then 32 changes to the lowest. Some were set aside, as it broke up (11 starts); it bonded to a spectator (2 starts). Another learned potential relaxed the lowest again. DFT relaxed 4 of the proposed structures.", "reaction": "SiH4(g) → SiH3* + 0.5 H2(g)", "its_energy_eV": {"covered": {"rev-vdW-DF2": -2.0, "r²SCAN+rVV10": -2.33, "optB88-vdW": -1.8, "RPBE": -1.02, "range": "1.31 eV, 73% of their mean size (0.53 eV without RPBE)", "signs": "agree"}, "clean": {"rev-vdW-DF2": -2.6, "r²SCAN+rVV10": -2.98, "optB88-vdW": -2.37, "RPBE": -1.96}}, "rise_from_the_clean_face_eV": {"rev-vdW-DF2": 0.6, "r²SCAN+rVV10": 0.65, "optB88-vdW": 0.58, "RPBE": 0.94, "range": "0.36 eV, 52% of their mean size (0.07 eV without RPBE)", "signs": "agree"}, "in_rev-vdW-DF2": {"bonded": "Si to 3 Ru; H to 1 Ru (×2)", "bonded_on_the_clean_face": "Si to 3 Ru; H to 1 Ru (×2)", "bonds_to_the_slab_Å": {"Si1–Ru(s)": [2.3, 2.39, 2.41], "H2–Ru(s)": [1.71], "H3–Ru(s)": [1.7]}, "own_bonds_Å": {"Si1–H2": 1.81, "Si1–H3": 1.77, "Si1–H4": 1.52}, "bader_charge_e": 0.11, "bader_charges_e": {"Si1": 1.51, "H2": -0.36, "H3": -0.39, "H4": -0.65}, "work_function_eV": {"the_layer_alone": 2.63, "with_it": 2.64}, "wavenumbers_cm-1": "208 222 367 503 533 572 607 778 902 1673 1736 1990", "to_the_nearest_spectators_Å": ["H3–H(l) 1.99", "H2–H(l) 3.13", "Si1–N(l) 3.20"], "structure_Å": "Si1 0.00 0.00 1.66; H2 -1.36 -1.20 1.67; H3 1.50 -0.93 1.64; H4 0.03 0.04 3.17; Ru(s) -1.40 -0.97 -0.02; Ru(s) -0.03 1.48 -0.10; Ru(s) 1.41 -0.94 -0.05; H(l) 1.82 -2.74 2.42; H(l) -3.48 -3.44 2.20; N(l) 2.70 1.66 2.10"}, "notes": ["Some of the clean face's values are from a cell of another width."], "run_times": ["a search for a fragment's layers with the learned potential PET-MAD (220 atoms): 5,787 s on 16 vCPUs (AMD EPYC).", "anneals by molecular dynamics, and relaxations with a learned potential, and not DFT (175 atoms): 136 s on one shared H100.", "relaxations with a learned potential, and not DFT, 2 runs (175 to 179 atoms): 3 s each on one shared H100.", "rev-vdW-DF2 relaxation of a slab in our DFT code, 8 runs (175 to 179 atoms): 212 to 1,494 s each on 16 vCPUs (AMD EPYC, Intel Xeon).", "rev-vdW-DF2 single point on a slab in our DFT code, with a search for lower electronic states, 3 runs (175 to 179 atoms): 58 to 1,399 s each on 16 vCPUs (AMD EPYC).", "a search for a fragment's poses with the learned potential PET-MAD (104 atoms): 144 s on 16 vCPUs (Intel Xeon).", "a search for a fragment's poses among spectators with the learned potential PET-MAD (179 atoms): 1,748 s on 16 vCPUs (Intel Xeon).", "r²SCAN+rVV10 single point on a slab in our DFT code, with a search for lower electronic states, 2 runs (175 to 179 atoms): 311 to 505 s each on 16 vCPUs (AMD EPYC).", "optB88-vdW single point on a slab in our DFT code, with a search for lower electronic states, 2 runs (175 to 179 atoms): 117 to 263 s each on 16 vCPUs (AMD EPYC, Intel Xeon).", "RPBE single point on a slab in our DFT code, with a search for lower electronic states, 2 runs (175 to 179 atoms): 86 to 105 s each on 16 vCPUs (AMD EPYC).", "rev-vdW-DF2 force constants of an adsorbate by finite differences in our DFT code (179 atoms): 819 s on 16 vCPUs (AMD EPYC)."]}